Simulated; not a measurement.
{"material": "amorphous Nb₀.₉Zr₀.₁O₂.₄₅ on monolayer WS₂", "family": "amorphous insulators on monolayer channels", "design": {"channel": "WS2", "host": "Nb", "guest": "Zr", "share": 0.1, "nitrogen": 0}, "what": "one periodic stack of amorphous Nb₀.₉Zr₀.₁O₂.₄₅ and monolayer WS₂, with two interfaces", "formula": "Nb28W12Zr3H8O80S24", "method": "A stack is periodic, with one perfect trigonal prismatic sheet of 12 formula units between the two faces of a film of the insulator. The film was melted and quenched alone by the learned potential PET-MAD, with every mass set to 25 u, and four hydrogens on each face, which extra anions balance (two H₂O in an oxide). Restraints kept it within 21 Å, the anions apart, and each hydrogen on an anion near its face. That potential, with D3's dispersion, laid the sheet on the film and set the stack's height. Then r²SCAN+rVV10 relaxed its atoms for up to about eight steps at Γ, and r²SCAN at one other k-point lined up the sheet and the film's middle by the potentials at their atoms. The insulator's edges are medians over 6 cells of the glass alone, which PET-MAD quenched and r²SCAN relaxed. They are from PBE0 with 1/ε∞ of exact exchange, in one snapshot of PET-MAD's zero-point and 300 K vibrations. The sheet is cut from the 2H crystal, as r²SCAN+rVV10 relaxes that. Its edges are the free sheet's in HSE06, each moved as spin–orbit coupling moves r²SCAN's. The code is our DFT code, but for the crystal, the spin–orbit shifts and the glass's ε∞, which are VASP's.", "check_against_measurements": {"summary": "This method failed its check, against 20 barriers for holes by photoemission on MoS₂ and WS₂ of one or more layers. A change of insulator was 1.31 eV off (root mean square), where 0.5 was allowed and predicting no change gives 1.28. The values were 1.0 eV off, and the worst, one each of TiO₂ and ZnO, 2.5 eV. Three changes of channel on silica were 0.95 eV off, against 0.57. Six conduction edges by internal photoemission were from 0.4 eV too low to 1.4 eV too high. These figures are from before hydrogen was tethered to the anions in the melt. The channel's gap, which the barrier for electrons subtracts, is unchecked, as are the density, the permittivity and the bonds.", "properties": {}}, "caveats": ["The barriers rest on the dipoles of the film's faces, which the potential and the assumed amount of hydrogen set, and the standard errors leave that out. The potential feels no long-range field, and nothing keeps a film unpolarised. So a stack's barriers are for the film's middle, between faces whose own can differ by 2 eV. An insulator that is grown on a sheet may meet it quite differently, and its screening of the sheet's gap isn't included.", "A stack has a gap if r²SCAN gives it over 0.3 eV at its one k-point. The others are averaged in, and the mean is unsound if they are the majority.", "By our own rule, a cell is partly crystallised if its cations' strongest Bragg peak is over half a perfect crystal's. Glassy ones have 0.15 to 0.4 of it, and some lie between.", "The hybrid's gaps of these glasses can miss those of real films by about 2 eV either way. Silica's is 9.9 eV against a measured 8.9 (Afanas'ev and Stesmans, 2000).", "The quick quench leaves defects in some films, such as molecules of water, or silicon with under four anions."], "this_stack": {"electron_barrier_ev": 0.074, "hole_barrier_ev": 3.218, "r2scan_gap_at_one_k_point_ev": 1.404}, "mean_of_all_stacks": {"electron_barrier_ev": 0.109, "hole_barrier_ev": 3.181, "percent_with_a_gap": 100.0}, "partly_crystallised": false, "strongest_bragg_peak_of_the_cations": 0.287, "closest_pair_across_without_hydrogen": {"atoms": "S–O", "angstrom": 2.84}, "hydrogens_on_no_anion": 0, "oxygens_with_two_or_more_hydrogens": 2, "quench_ps": 14.1, "structure_from_learned_potential": {"lattice_angstrom": [[10.97, 0.0, 0.0], [-5.485, 9.5, 0.0], [0.0, 0.0, 26.12]], "sites_fractional": [["W", 0.1521, 0.6584, 0.0643], ["S", 0.8186, 0.3262, 0.0046], ["S", 0.818, 0.3247, 0.1243], ["W", 0.3183, 0.9917, 0.0641], ["S", 0.9826, 0.6583, 0.0062], ["S", 0.9849, 0.6579, 0.1239], ["W", 0.1523, 0.1584, 0.0641], ["S", 0.8181, 0.8249, 0.0047], ["S", 0.8179, 0.8256, 0.1245], ["W", 0.3181, 0.4916, 0.0643], ["S", 0.9851, 0.1584, 0.0047], ["S", 0.9851, 0.1587, 0.1236], ["W", 0.4848, 0.8253, 0.0642], ["S", 0.1517, 0.4925, 0.0045], ["S", 0.1519, 0.4923, 0.1242], ["W", 0.4848, 0.3253, 0.0642], ["S", 0.1506, 0.9906, 0.0045], ["S", 0.1521, 0.9919, 0.1239], ["W", 0.6513, 0.6586, 0.0646], ["S", 0.3181, 0.3251, 0.0042], ["S", 0.3183, 0.3253, 0.1239], ["W", 0.8176, 0.9911, 0.0644], ["S", 0.4849, 0.6588, 0.0046], ["S", 0.4845, 0.6592, 0.1241], ["W", 0.6519, 0.1587, 0.0643], ["S", 0.3177, 0.8244, 0.0044], ["S", 0.3185, 0.8256, 0.1239], ["W", 0.8166, 0.4907, 0.0649], ["S", 0.4854, 0.1587, 0.0044], ["S", 0.4851, 0.1586, 0.1239], ["W", 0.984, 0.8257, 0.0648], ["S", 0.6519, 0.4923, 0.0047], ["S", 0.6509, 0.4917, 0.1245], ["W", 0.9853, 0.326, 0.0643], ["S", 0.6515, 0.9919, 0.0045], ["S", 0.6512, 0.9921, 0.1241], ["O", 0.7498, 0.2461, 0.4242], ["Nb", 0.7042, 0.3476, 0.8052], ["O", 0.9742, 0.2791, 0.7234], ["O", 0.7024, 0.7592, 0.7849], ["O", 0.9761, 0.7894, 0.2325], ["O", 0.5441, 0.0404, 0.7279], ["O", 0.2011, 0.2145, 0.4928], ["O", 0.9615, 0.0226, 0.7901], ["O", 0.8434, 0.6957, 0.4996], ["O", 0.663, 0.5765, 0.5786], ["O", 0.8428, 0.6299, 0.3072], ["Nb", 0.0051, 0.0806, 0.4857], ["O", 0.4326, 0.4722, 0.5096], ["Nb", 0.2656, 0.6759, 0.5076], ["O", 0.3734, 0.3558, 0.4094], ["O", 0.9804, 0.2335, 0.5224], ["O", 0.8403, 0.3825, 0.5046], ["Nb", 0.5118, 0.7897, 0.4036], ["Nb", 0.9564, 0.5762, 0.3525], ["O", 0.0069, 0.3972, 0.6138], ["O", 0.1312, 0.4704, 0.4922], ["O", 0.4114, 0.8653, 0.5291], ["O", 0.0137, 0.0294, 0.6696], ["Nb", 0.8892, 0.8252, 0.8036], ["O", 0.9695, 0.1875, 0.4274], ["Nb", 0.9506, 0.3462, 0.4579], ["O", 0.7566, 0.2173, 0.6595], ["O", 0.6425, 0.6754, 0.4358], ["O", 0.4792, 0.4221, 0.6955], ["O", 0.1506, 0.1551, 0.223], ["O", 0.116, 0.6018, 0.7066], ["O", 0.5054, 0.2083, 0.804], ["O", 0.801, 0.3997, 0.7454], ["O", 0.77, 0.0735, 0.3472], ["O", 0.4847, 0.2094, 0.4321], ["O", 0.4243, 0.6022, 0.7564], ["O", 0.6257, 0.4294, 0.4829], ["O", 0.5732, 0.7373, 0.5284], ["Nb", 0.0229, 0.7957, 0.4649], ["O", 0.0539, 0.5997, 0.8036], ["O", 0.8475, 0.5274, 0.6481], ["O", 0.6974, 0.6794, 0.6858], ["O", 0.7744, 0.0039, 0.7049], ["O", 0.8583, 0.7348, 0.8673], ["O", 0.2113, 0.3061, 0.599], ["O", 0.8944, 0.6647, 0.4037], ["O", 0.1869, 0.2385, 0.727], ["O", 0.848, 0.8681, 0.3364], ["Nb", 0.6417, 0.0321, 0.668], ["O", 0.2555, 0.9805, 0.764], ["O", 0.2648, 0.5917, 0.5688], ["O", 0.5225, 0.1515, 0.3367], ["Nb", 0.9801, 0.6417, 0.8624], ["Nb", 0.4589, 0.2824, 0.3634], ["O", 0.1432, 0.8442, 0.6848], ["O", 0.2261, 0.938, 0.5796], ["O", 0.0081, 0.487, 0.4081], ["Nb", 0.4314, 0.0198, 0.7843], ["O", 0.2852, 0.1447, 0.648], ["O", 0.2624, 0.0985, 0.3597], ["Nb", 0.9712, 0.1109, 0.7259], ["O", 0.3876, 0.2949, 0.2938], ["Nb", 0.791, 0.6512, 0.6312], ["Nb", 0.3931, 0.3091, 0.478], ["O", 0.6197, 0.105, 0.5207], ["Zr", 0.2755, 0.918, 0.3495], ["Nb", 0.7113, 0.1985, 0.3183], ["O", 0.089, 0.6504, 0.9132], ["Zr", 0.928, 0.4149, 0.6854], ["O", 0.0658, 0.1505, 0.3221], ["O", 0.2245, 0.9681, 0.2771], ["O", 0.8356, 0.967, 0.5221], ["O", 0.804, 0.4609, 0.8617], ["O", 0.4949, 0.0614, 0.6232], ["O", 0.7398, 0.1983, 0.8222], ["O", 0.4279, 0.8752, 0.3676], ["Nb", 0.9174, 0.0419, 0.365], ["O", 0.0846, 0.8292, 0.8256], ["Nb", 0.415, 0.0299, 0.5625], ["O", 0.9561, 0.9564, 0.4257], ["Nb", 0.6453, 0.6119, 0.5047], ["Nb", 0.1207, 0.3867, 0.5676], ["O", 0.9455, 0.816, 0.6081], ["O", 0.6218, 0.4793, 0.7892], ["O", 0.127, 0.7055, 0.3275], ["Nb", 0.2981, 0.3195, 0.6716], ["O", 0.3591, 0.6712, 0.4466], ["Nb", 0.6501, 0.9293, 0.5298], ["O", 0.2774, 0.4903, 0.6706], ["Nb", 0.1276, 0.9571, 0.6397], ["Nb", 0.2144, 0.1327, 0.2868], ["O", 0.3426, 0.6953, 0.8807], ["Zr", 0.717, 0.6666, 0.3642], ["Nb", 0.1296, 0.7681, 0.7589], ["O", 0.6363, 0.9263, 0.4473], ["O", 0.4453, 0.1977, 0.5282], ["O", 0.5642, 0.7146, 0.3488], ["O", 0.1674, 0.8622, 0.414], ["O", 0.3149, 0.7867, 0.7633], ["O", 0.6982, 0.1614, 0.2543], ["O", 0.115, 0.7112, 0.5005], ["O", 0.6239, 0.4521, 0.3579], ["O", 0.4655, 0.9513, 0.8454], ["Nb", 0.5859, 0.5865, 0.7458], ["O", 0.6616, 0.959, 0.5992], ["O", 0.8586, 0.3916, 0.3219], ["O", 0.9286, 0.7402, 0.749], ["O", 0.4497, 0.7987, 0.671], ["O", 0.0743, 0.9531, 0.5051], ["Nb", 0.6499, 0.2612, 0.4792], ["Nb", 0.3217, 0.6551, 0.7078], ["H", 0.8939, 0.6959, 0.2774], ["H", 0.0921, 0.1625, 0.1969], ["H", 0.9768, 0.7348, 0.2036], ["H", 0.0743, 0.847, 0.2434], ["H", 0.6911, 0.116, 0.8436], ["H", 0.3196, 0.6388, 0.8502], ["H", 0.4193, 0.8526, 0.8594], ["H", 0.2512, 0.6752, 0.8949]]}, "structure_after_r2scan": {"lattice_angstrom": [[10.97, 0.0, 0.0], [-5.485, 9.5, 0.0], [0.0, 0.0, 26.12]], "sites_fractional": [["W", 0.1292, 0.6548, 0.0642], ["S", 0.7958, 0.3216, 0.0044], ["S", 0.7953, 0.3207, 0.1248], ["W", 0.2958, 0.9877, 0.064], ["S", 0.9598, 0.6542, 0.0055], ["S", 0.9621, 0.6542, 0.1242], ["W", 0.1296, 0.1548, 0.0642], ["S", 0.7953, 0.8214, 0.0043], ["S", 0.795, 0.8212, 0.1248], ["W", 0.2957, 0.4882, 0.0642], ["S", 0.9621, 0.1548, 0.0046], ["S", 0.9626, 0.1547, 0.1244], ["W", 0.4624, 0.8214, 0.0643], ["S", 0.1288, 0.4881, 0.0042], ["S", 0.1296, 0.4886, 0.1245], ["W", 0.4623, 0.3213, 0.0642], ["S", 0.1285, 0.9875, 0.0041], ["S", 0.1299, 0.9879, 0.124], ["W", 0.6289, 0.6546, 0.0645], ["S", 0.2958, 0.3215, 0.004], ["S", 0.2964, 0.3221, 0.1241], ["W", 0.795, 0.9875, 0.0646], ["S", 0.4627, 0.6548, 0.0042], ["S", 0.4621, 0.6546, 0.1244], ["W", 0.6292, 0.1545, 0.0645], ["S", 0.2957, 0.8209, 0.0041], ["S", 0.2957, 0.8215, 0.1243], ["W", 0.7941, 0.4868, 0.0649], ["S", 0.4629, 0.1547, 0.0042], ["S", 0.462, 0.1543, 0.1244], ["W", 0.9616, 0.8218, 0.0646], ["S", 0.6291, 0.4881, 0.0043], ["S", 0.6278, 0.4875, 0.1247], ["W", 0.9625, 0.3221, 0.0646], ["S", 0.6291, 0.988, 0.0043], ["S", 0.6285, 0.9877, 0.1246], ["O", 0.7575, 0.2491, 0.4245], ["Nb", 0.7065, 0.3448, 0.8043], ["O", 0.9798, 0.2776, 0.7235], ["O", 0.7121, 0.7589, 0.7829], ["O", 0.9805, 0.7982, 0.235], ["O", 0.5492, 0.0421, 0.7276], ["O", 0.2098, 0.2181, 0.4924], ["O", 0.9689, 0.0238, 0.7915], ["O", 0.85, 0.701, 0.498], ["O", 0.6738, 0.58, 0.5773], ["O", 0.8484, 0.6294, 0.3068], ["Nb", 0.0121, 0.0849, 0.487], ["O", 0.4396, 0.4755, 0.509], ["Nb", 0.2703, 0.6795, 0.5067], ["O", 0.3845, 0.36, 0.4087], ["O", 0.9895, 0.2385, 0.5223], ["O", 0.8475, 0.3845, 0.5052], ["Nb", 0.5215, 0.7916, 0.4035], ["Nb", 0.9635, 0.5793, 0.3524], ["O", 0.0149, 0.3955, 0.6139], ["O", 0.1404, 0.4741, 0.4922], ["O", 0.4193, 0.8679, 0.5289], ["O", 0.0223, 0.024, 0.6728], ["Nb", 0.8983, 0.8257, 0.8037], ["O", 0.9743, 0.1879, 0.4283], ["Nb", 0.9573, 0.3494, 0.458], ["O", 0.7639, 0.2167, 0.66], ["O", 0.6479, 0.6793, 0.4353], ["O", 0.4861, 0.4198, 0.6958], ["O", 0.148, 0.1527, 0.2254], ["O", 0.1225, 0.5995, 0.706], ["O", 0.5068, 0.2082, 0.8045], ["O", 0.8063, 0.3994, 0.745], ["O", 0.7762, 0.0723, 0.3478], ["O", 0.492, 0.2103, 0.4318], ["O", 0.4286, 0.601, 0.7561], ["O", 0.6335, 0.4333, 0.482], ["O", 0.5799, 0.7397, 0.5283], ["Nb", 0.0287, 0.8033, 0.4646], ["O", 0.0598, 0.5992, 0.803], ["O", 0.8538, 0.5263, 0.6479], ["O", 0.7024, 0.6769, 0.6855], ["O", 0.7831, 0.0051, 0.7044], ["O", 0.8591, 0.7299, 0.8663], ["O", 0.222, 0.3077, 0.5976], ["O", 0.9026, 0.6687, 0.4034], ["O", 0.1938, 0.2402, 0.7265], ["O", 0.8595, 0.8694, 0.3383], ["Nb", 0.6478, 0.0312, 0.6689], ["O", 0.2609, 0.9787, 0.7652], ["O", 0.2701, 0.598, 0.5689], ["O", 0.5324, 0.1545, 0.3364], ["Nb", 0.9819, 0.6375, 0.8624], ["Nb", 0.4687, 0.2837, 0.3625], ["O", 0.1578, 0.8442, 0.6842], ["O", 0.2337, 0.9377, 0.5789], ["O", 0.0154, 0.4917, 0.4094], ["Nb", 0.4379, 0.0202, 0.7849], ["O", 0.2909, 0.1451, 0.6471], ["O", 0.2724, 0.1024, 0.3602], ["Nb", 0.9798, 0.1105, 0.7272], ["O", 0.3964, 0.2984, 0.2939], ["Nb", 0.799, 0.6514, 0.6315], ["Nb", 0.4009, 0.312, 0.4771], ["O", 0.6276, 0.1066, 0.5196], ["Zr", 0.2846, 0.9207, 0.3496], ["Nb", 0.7223, 0.2014, 0.3192], ["O", 0.0927, 0.6513, 0.9125], ["Zr", 0.9346, 0.414, 0.6859], ["O", 0.0755, 0.1522, 0.325], ["O", 0.2346, 0.973, 0.2776], ["O", 0.8421, 0.9708, 0.5226], ["O", 0.8084, 0.4541, 0.8606], ["O", 0.5028, 0.0651, 0.6228], ["O", 0.7372, 0.1903, 0.819], ["O", 0.4372, 0.8781, 0.3681], ["Nb", 0.9245, 0.0425, 0.3664], ["O", 0.0871, 0.8264, 0.8253], ["Nb", 0.422, 0.0326, 0.5625], ["O", 0.964, 0.9572, 0.4277], ["Nb", 0.6505, 0.6158, 0.5049], ["Nb", 0.1332, 0.3926, 0.568], ["O", 0.9533, 0.8163, 0.6089], ["O", 0.6283, 0.4797, 0.7893], ["O", 0.1338, 0.7086, 0.3278], ["Nb", 0.306, 0.3212, 0.6711], ["O", 0.367, 0.6759, 0.4463], ["Nb", 0.6556, 0.9329, 0.5297], ["O", 0.2859, 0.4917, 0.6692], ["Nb", 0.1368, 0.9561, 0.6401], ["Nb", 0.2225, 0.136, 0.2872], ["O", 0.3487, 0.6925, 0.8784], ["Zr", 0.723, 0.6666, 0.3639], ["Nb", 0.1344, 0.7668, 0.7592], ["O", 0.6461, 0.9288, 0.4469], ["O", 0.4559, 0.2019, 0.5275], ["O", 0.5728, 0.7165, 0.348], ["O", 0.1749, 0.8678, 0.4139], ["O", 0.3213, 0.786, 0.762], ["O", 0.7111, 0.1646, 0.2555], ["O", 0.121, 0.7155, 0.4999], ["O", 0.6373, 0.4514, 0.3598], ["O", 0.4695, 0.9467, 0.8448], ["Nb", 0.5904, 0.5856, 0.7459], ["O", 0.6666, 0.9607, 0.5987], ["O", 0.8713, 0.3937, 0.3227], ["O", 0.9397, 0.7469, 0.7466], ["O", 0.4605, 0.8021, 0.6713], ["O", 0.0818, 0.9581, 0.5069], ["Nb", 0.6563, 0.2653, 0.4796], ["Nb", 0.3287, 0.6569, 0.7072], ["H", 0.9011, 0.6992, 0.2778], ["H", 0.0771, 0.1483, 0.2023], ["H", 0.9704, 0.7483, 0.2032], ["H", 0.0813, 0.8506, 0.2426], ["H", 0.6918, 0.1122, 0.8426], ["H", 0.3281, 0.6334, 0.8486], ["H", 0.4227, 0.847, 0.8586], ["H", 0.2569, 0.6704, 0.8925]]}, "definitions": "The barrier for holes is the channel's valence edge less the insulator's, and that for electrons is the insulator's conduction edge less the channel's. By our own rule, the glass's valence edge passes over one filled level for every 20 anions, which in oxides usually puts it 0.2 to 0.7 eV under the highest, and with nitrogen can put it further. Its conduction edge passes over up to as many empty levels that are spread over fewer than ten atoms.", "run_times": ["r²SCAN and HSE06 on the channel in our DFT code, 2 runs (3 to 12 atoms): 22 to 28 s each on 16 vCPUs (AMD EPYC, Intel Xeon).", "melt, quench and vibrations of the glass with PET-MAD, 6 runs (100 atoms): 1,898 to 2,114 s each on 4 vCPUs (AMD EPYC).", "r²SCAN relaxation of the glass in our DFT code, 6 runs (100 atoms): 199 to 458 s each on 16 vCPUs (AMD EPYC).", "levels of the glass in our DFT code, once with HSE06 and twice with dielectric-dependent PBE0, 6 runs (100 atoms): 321 to 491 s each on 16 vCPUs (AMD EPYC, Intel Xeon).", "melt and quench of the film with PET-MAD, 16 runs (119 atoms): 1,903 to 3,352 s each on 4 vCPUs (AMD EPYC).", "relaxation of the sheet on the film with PET-MAD and D3, 16 runs (155 atoms): 372 to 665 s each on 4 vCPUs (AMD EPYC, Intel Xeon).", "r²SCAN+rVV10 relaxation of the stack in our DFT code, 16 runs (155 atoms): 57 to 175 s each on 16 vCPUs (AMD EPYC, Intel Xeon)."]}